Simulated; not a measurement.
{"formula": "Nd2Tl", "space_group": "P6_3/mmc", "property": "plasma frequency and Fermi velocity", "method": {"name": "r²SCAN", "program": "Our DFT code and BoltzTraP2 26.3.1", "known_error": "In our tests on 28 metals, its plasma frequencies missed the measured ones by 13% in the median and were mostly too high, most of all in the magnets Fe and FeSn, at 1.7 and 2.6 times the measured."}, "notes": ["BoltzTraP2 interpolated the bands from 610 irreducible k-points. The sums over the Fermi surface are at 300 K, without spin–orbit coupling. The plasma frequency is Drude's, unscreened. All electrons are taken to have one mean free path λ, which isn't calculated. Correlations that make electrons heavier are left out.", "These are the figures of the magnetic order that is given, and can change much with that order.", "The remaining notes are on the crystal's structure and ground state.", "Nd is calculated as trivalent, with its 4f electrons held in the core, so their moment and levels are left out. Its PAW file is pslibrary's, regenerated with an added f projector that was set by agreement with VASP.", "The ground state's values with spin–orbit coupling are our DFT code's without it, plus the changes that VASP finds in r²SCAN, since our DFT code can't add it with our PAW files that hold 4f electrons in the core.", "r²SCAN can give a metal moments that are too large, or that the real one lacks, and can choose the wrong order."], "values": {"plasma_frequency_eV": 2.62, "rms_fermi_velocity_1e5_m_per_s": 3.24, "resistivity_times_mean_free_path_1e-16_ohm_m2": 25.3, "lowest_plasma_frequency_eV": 2.56, "highest_plasma_frequency_eV": 2.66, "resistivity_times_mean_free_path_along_best_axis_1e-16_ohm_m2": 25.1, "resistivity_times_mean_free_path_along_worst_axis_1e-16_ohm_m2": 25.8, "spin_polarisation_of_current_percent": 32}, "structure": {"cell": {"a": 5.562, "c": 6.947}, "sites": [["Nd", "2a", 0, 0, 0], ["Nd", "2c", "1/3", "2/3", 0.25], ["Tl", "2d", "1/3", "2/3", 0.75]], "relaxed_in": "r²SCAN", "starting_structure": "a measured one from the Crystallography Open Database"}, "ground_state": {"method": "r²SCAN", "program": "our DFT code", "energy_above_hull_meV_per_atom": 9, "magnetic_order_without_4f_moments": "ferromagnetic"}, "notes_on_the_results": {"notes": ["The plasma frequency is 2.66 eV in the ab plane and 2.56 along c, with a root mean square of 2.62.", "The resistivity times λ is 25.1 × 10⁻¹⁶ Ω m² in the ab plane and 25.8 along c, with a harmonic mean of 25.3.", "The mean plasma frequency is 2.13 eV for the majority spin and 1.53 eV for the minority spin, which add in squares. In these sums the two spins have 0.63 and 0.15 states per eV and atom, with root-mean-square velocities of 2.93 and 4.31 × 10⁵ m/s. With one relaxation time, the current's spin polarisation is 32%, in favour of the majority spin."]}, "run_times": {"this_property": ["Our DFT code, r²SCAN single point with band energies, 7 runs (6 atoms, 700 k-points, spin-polarised): from 13 s (bands at 48 k-points) to 27 s (bands at 610 k-points) on 16 vCPUs (AMD EPYC), summing to 2.1 min.", "BoltzTraP2, band interpolation and Boltzmann transport, 4 runs (6 atoms): from 6 s (12 bands, 48 irreducible k-points) to 10 s (12 bands, 610 irreducible k-points) on 4 vCPUs (AMD EPYC), summing to 29 s.", "Together these used 36 vCPU-minutes."]}}